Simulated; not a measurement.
{"formula": "PtSb2", "space_group": "Pa-3", "property": "Seebeck coefficient against doping and temperature", "of": {"carriers": "electrons"}, "method": {"name": "Boltzmann equation at a constant relaxation time, on HSE06's bands with spin–orbit coupling, as our own script fitted them to its levels and r²SCAN's", "program": "The DFT code and BoltzTraP2 26.3.1", "known_error": "In our tests on five undoped semimetals at 300 K, it had the wrong sign in two, and missed the measured coefficients by 8 to 79 μV/K, while it gave another, Fe₂VAl, a false gap of about 1 eV. In later tests with the DFT code on ScAs and WSi₂, whose bands overlap by over 1 eV, it had the right signs, and missed their small coefficients by up to 7 μV/K. In our tests on 16 doped crystals with gaps under 1 eV in r²SCAN, it missed 66 measured coefficients by 20 μV/K in the median, and nine in ten by under 70."}, "notes": ["BoltzTraP2 interpolated the bands from 332 k-points that symmetry leaves distinct, and misses further points near the edges by about 1 meV.", "In an intermetallic compound of a transition metal, HSE06 can make the gap far too wide.", "The undoped values hang on the gap, and the coefficient above all on the assumption that electrons and holes have the same relaxation time.", "Each mass is that of one parabolic band with as many electrons and the same conductivity or Seebeck coefficient. Those are of the electrons alone, and count the undoped crystal's own among them.", "While one sign of carrier conducts, the coefficient depends on how the relaxation time changes with energy, and not on its length. The second set of values has scattering in proportion to the density of states, which in doped crystals missed measurements by more, nearly always falling short, and sometimes had the wrong sign.", "Doping only moves the Fermi level in the static crystal's bands, which is crude at 10²¹ per cm³. Phonon drag and polarons are left out, and whether the crystal can be so doped or so heated isn't calculated."], "caution": "Some of these results are doubtful; see the notes after them.", "structure": {"cell": {"a": 6.504}, "sites": [["Pt", "4a", 0, 0, 0], ["Sb", "8c", 0.3755, 0.3755, 0.3755]], "relaxed_in": "r²SCAN", "starting_structure": "a measured one from the Crystallography Open Database"}, "values": {"net_doping_per_cm3": [1e+18, 1e+19, 1e+20, 1e+21], "seebeck_coefficient_microvolt_per_K": {"300 K": [76, -221, -117, -37], "600 K": [107, 47, -169, -74], "900 K": [79, 62, -89, -106]}, "seebeck_coefficient_with_scattering_by_density_of_states_microvolt_per_K": {"300 K": [36, -170, -71, -15], "600 K": [20, -17, -108, -33], "900 K": [6, -3, -74, -51]}, "conductivity_over_relaxation_time_1e18_per_ohm_m_s": {"300 K": [0.37, 0.71, 7.0, 65], "600 K": [3.6, 3.4, 7.4, 64], "900 K": [10, 10, 11, 63]}, "undoped_seebeck_coefficient_microvolt_per_K": {"300 K": 153, "600 K": 113, "900 K": 80}, "undoped_seebeck_coefficient_with_scattering_by_density_of_states_microvolt_per_K": {"300 K": 95, "600 K": 24, "900 K": 7}, "undoped_conductivity_over_relaxation_time_1e18_per_ohm_m_s": {"300 K": 0.39, "600 K": 3.6, "900 K": 10}, "undoped_carriers_of_each_sign_per_cm3": {"300 K": 1.9e+18, "600 K": 1.9e+19, "900 K": 5.9e+19}, "fermi_level_above_the_conduction_band_bottom_eV": {"300 K": [-0.05, 0.0, 0.1, 0.35], "600 K": [-0.04, -0.03, 0.07, 0.34], "900 K": [-0.03, -0.02, 0.04, 0.32]}, "conductivity_mass_in_electron_masses": {"300 K": [0.44, 0.44, 0.4, 0.43], "600 K": [0.41, 0.41, 0.4, 0.44], "900 K": [0.41, 0.41, 0.41, 0.45]}, "seebeck_mass_in_electron_masses": {"300 K": [0.83, 0.85, 0.94, 1.2], "600 K": [0.98, 0.98, 1.0, 1.3], "900 K": [1.1, 1.1, 1.1, 1.3]}, "highest_power_factor_over_relaxation_time_1e10_W_per_m_K2_s": {"300 K": 11, "600 K": 36, "900 K": 72}, "doping_at_that_power_factor_per_cm3": {"300 K": 3e+20, "600 K": 6e+20, "900 K": 1e+21}, "seebeck_coefficient_at_that_power_factor_microvolt_per_K": {"300 K": -66, "600 K": -93, "900 K": -106}, "with_a_coefficient_of_at_least_100_microvolt_per_K": {"highest_power_factor_over_relaxation_time_1e10_W_per_m_K2_s": {"300 K": 9.9, "600 K": 36}, "doping_at_that_power_factor_per_cm3": {"300 K": 1e+20, "600 K": 5e+20}, "seebeck_coefficient_at_that_power_factor_microvolt_per_K": {"300 K": -101, "600 K": -100}}, "gap_of_these_bands_eV": 0.11}, "ground_state": {"method": "r²SCAN", "program": "dft", "energy_above_hull_meV_per_atom": 0, "magnetic_order": "none"}, "notes_on_the_results": {"notes": ["The bands are r²SCAN's, corrected by a fit to HSE06's own levels at 34 k-points. Near the edges the fit misses a point that is left out of it by about 3 meV, on average.", "The bands have a gap of 0.11 eV, against a gap of 0.01 eV in r²SCAN with spin–orbit coupling. A narrow gap or an overlap can change much with the method, and these results with it.", "Within 0.3 eV of their bottom, the conduction bands have minima at Γ (one valley, shared by 2 bands), at R (one valley, shared by 3 bands, 0.06 eV higher), at Γ (one valley, 0.16 eV higher) and at R (one valley, 0.21 eV higher). Valleys with a barrier of under 15 meV between them count as one.", "If the real crystal has a gap, even HSE06 may leave it too narrow or closed, since the structure was relaxed without one, which can move the bonds that set it.", "The undoped crystal's own electrons and holes change the coefficient by 10 μV/K or more up to 10¹⁹ per cm³ at 300 K, up to 10²⁰ at 600 K and up to 10²⁰ at 900 K, and the second set's often at heavier doping and lower temperature too. Those values, of which some even have their sign reversed, hang on the gap, and on giving electrons and holes the same relaxation time.", "The highest power factor is sought among the dopings of 10¹⁷ to 10²¹ per cm³ that give the coefficient the carriers' own sign, and leave the Fermi level within 0.5 eV of the gap. At 900 K it is still rising at one of those limits. At 300 and 600 K its coefficient is under 100 μV/K in size, so the carriers' own conduction of heat would leave a poor thermoelectric.", "The remaining notes are on the crystal's structure and ground state.", "The ground state's bands, in r²SCAN, touch or overlap only slightly, and that functional can close a real gap."]}, "run_times": {"this_property": ["r²SCAN+SOC single point with band energies, 8 runs (12 atoms, 250 k-points): from 14 s (bands at 4 k-points) to 45 s (bands at 83 k-points) on 16 vCPUs (AMD EPYC), summing to 4.3 min.", "Gaussian-process model of a hybrid's correction to the bands, 3 runs: 1 to 2 s each on 4 vCPUs (AMD EPYC), summing to 5 s.", "HSE06+SOC single point with band energies, 5 runs (12 atoms, 3×3×3 k-mesh, bands at 6 k-points, light settings): 74 to 87 s each on 32 vCPUs (AMD EPYC), summing to 6.6 min.", "BoltzTraP2, band interpolation and Boltzmann transport (12 atoms, 9 bands, 332 irreducible k-points): 6 s on 4 vCPUs (AMD EPYC).", "BoltzTraP2, band interpolation and search for valleys (12 atoms, 9 bands, 332 irreducible k-points): 7 s on 4 vCPUs (AMD EPYC).", "Together these used 4.7 vCPU-hours."]}}